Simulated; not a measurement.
{"formula": "TlHg3Cl7", "space_group": "C2/m", "property": "effective masses", "method": {"name": "r²SCAN+rVV10 without spin–orbit coupling or phonons, as the bare bands' conductivity masses, averaged over each edge's carriers at 300 K", "program": "The DFT code and BoltzTraP2 26.3.1", "known_error": "In our tests against HSE06 with spin–orbit coupling, r²SCAN's mean masses were 8% off for the electrons of 12 semiconductors and 13% off for the holes of nine, which were mostly too light."}, "notes": ["By the lengths of its bonds it only just counts as layered, so the mass within its layers needn't be that of separate sheets.", "A carrier's mass is the harmonic mean over directions.", "The distance to the next band is the least at one k-point, among the states within 0.1 eV of the edge.", "Coordinates of k are in the reciprocal axes of the conventional cell.", "The remaining notes are on the crystal's structure and ground state.", "Without spin–orbit coupling, the gap in r²SCAN+rVV10 of a halide of Tl or Pb is typically about 10% too narrow."], "values": {"electron_mass_mₑ": 0.72, "electron_masses_by_direction_mₑ": {"at 19° from [10−1]": 0.37, "along b": 1.1, "along [101]": 1.7}, "electron_mass_within_layers_mₑ": 0.61, "electron_density_of_states_mass_mₑ": 0.87, "effective_density_of_conduction_states_at_300_K_per_cm3": 2e+19, "conduction_bottom_at": "Γ", "distance_to_the_next_conduction_band_eV": 0.99, "hole_mass_mₑ": 0.85, "hole_masses_by_direction_mₑ": {"at 4° from the normal to the ab plane": 0.3, "at 4° from a": 5.7, "along b": 12}, "hole_mass_within_layers_mₑ": 0.58, "hole_density_of_states_mass_mₑ": 2.1, "effective_density_of_valence_states_at_300_K_per_cm3": 7.7e+19, "valence_top_at": "zone-boundary point k = (0, 0, 0.5)", "distance_to_the_next_valence_band_eV": 0.33}, "structure": {"cell": {"a": 8.617, "b": 10.854, "c": 6.304, "beta": 97.46}, "sites": [["Tl", "2a", 0, 0, 0], ["Hg", "2b", 0, 0.5, 0], ["Hg", "4h", 0, 0.2612, 0.5], ["Cl", "2c", 0, 0, 0.5], ["Cl", "4i", 0.3451, 0, 0.2788], ["Cl", "8j", 0.1608, 0.2808, 0.2232]], "relaxed_in": "r²SCAN+rVV10", "starting_structure": "a calculated one from the Alexandria database"}, "ground_state": {"method": "r²SCAN+rVV10", "program": "dft", "energy_above_hull_meV_per_atom": 22, "magnetic_order": "none"}, "run_times": {"this_property": ["r²SCAN+rVV10 single point with band energies, 6 runs (11 atoms, 36 k-points): from 6 s (bands at 61 k-points) to 28 s (bands at 320 k-points) on 16 vCPUs, summing to 1.7 min.", "BoltzTraP2, band interpolation and Boltzmann transport (11 atoms, 4 bands, 647 irreducible k-points): 26 s on 4 vCPUs (AMD EPYC).", "Together these used 29 vCPU-minutes."]}}